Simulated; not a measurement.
{"formula": "Pd8AgTe2", "space_group": "C2/m", "property": "relaxed structure and formation energy", "method": {"name": "r²SCAN", "program": "dft", "known_error": "On alloys and other crystals with few anions or none in our tests, it missed measured formation enthalpies by 0.05 eV per atom and volumes by 1.5% on average. Its competing phases and elements may have used any of our builds. Put on one zero, their energies agreed within 0.13 meV per atom in nine of ten, but about one magnetic run in fifty ended in another state."}, "notes": ["A learned potential took the relaxation's first steps, and DFT finished it. No distortion of lower symmetry was looked for, except any that an order of spins or orbitals brings, so the crystal may be unstable against one.", "The values with spin–orbit coupling rest on a further run, with no atom moved. All the others leave it out.", "The hull is built from a list of measured and predicted phases of these elements, in the same method. Most of those were relaxed by a learned potential and then loosely by DFT, which in a few left the potential's cell as it was.", "In our tests the cohesive energies of 22 transition metals missed by 0.4 eV per atom on average, and a compound carries its elements' errors in proportion.", "The states at the Fermi level are averaged over about 0.1 eV.", "A label such as Pd1 counts that element's sites, in the structure's order.", "The formation energy is relative to fcc Pd (ferromagnetic in r²SCAN, unlike the real metal; the moments lower that metal by about 10 meV per Pd atom), fcc Ag and trigonal Te.", "Our list of phases has no other structure of this formula, so none was compared."], "structure": {"cell": {"a": 15.133, "b": 4.125, "c": 6.322, "beta": 109.71}, "sites": [["Pd", "4i", 0.0856, 0, 0.4612], ["Pd", "4i", 0.177, 0, 0.9363], ["Pd", "4i", 0.3581, 0, 0.7928], ["Pd", "4i", 0.4638, 0, 0.258], ["Ag", "2a", 0, 0, 0], ["Te", "4i", 0.3068, 0, 0.3373]], "relaxed_in": "r²SCAN", "before_relaxation": {"source": "a calculated one from the Alexandria database", "space_group": "C2/m", "cell": {"a": 14.992, "b": 4.145, "c": 6.45, "beta": 109.56}, "sites": [["Pd", "4i", 0.0875, 0, 0.4589], ["Pd", "4i", 0.1773, 0, 0.9284], ["Pd", "4i", 0.3554, 0, 0.794], ["Pd", "4i", 0.4628, 0, 0.2613], ["Ag", "2a", 0, 0, 0], ["Te", "4i", 0.3012, 0, 0.3363]]}}, "values": {"formation_energy_eV_per_atom": -0.208, "energy_above_hull_meV_per_atom": 13, "cohesive_energy_eV_per_atom": 3.86, "band_gap_eV": 0.0, "states_at_fermi_level_per_eV_per_atom": 0.46, "unenhanced_sommerfeld_coefficient_mJ_per_K2_per_mol_of_atoms": 1.08, "density_g_per_cm3": 10.86, "volume_Å3_per_atom": 16.89, "magnetic_order": "none", "formation_energy_with_spin_orbit_eV_per_atom": -0.2, "band_gap_with_spin_orbit_eV": 0.0, "states_at_fermi_level_with_spin_orbit_per_eV_per_atom": 0.47, "dimensions_of_bonding": 3, "is_polar": false, "nearest_neighbours_Å": {"Pd–Te": 2.59, "Pd–Ag": 2.76}, "neighbours": {"Pd1": "2 Te at 2.67 Å, 1 Ag at 2.76 Å and 8 Pd at 2.78 to 2.98 Å", "Pd2": "3 Te (1 at 2.63 and 2 at 2.76 Å), 1 Ag at 2.84 Å and 8 Pd at 2.84 to 3.16 Å", "Pd3": "3 Te (1 at 2.72 and 2 at 3.13 Å), 7 Pd at 2.82 to 3.16 Å and 2 Ag at 2.95 Å", "Pd4": "1 Te at 2.59 Å, 9 Pd at 2.78 to 2.98 Å and 2 Ag at 2.80 Å", "Ag": "12 Pd at 2.76 to 2.95 Å [cuboctahedron]", "Te": "9 Pd (7 at 2.59 to 2.76 and 2 at 3.13 Å)"}, "lowest_mixture_of_other_formulas": [{"formula": "Pd5Te", "space_group": "C2/m", "share_of_atoms": 0.623, "formation_energy_eV_per_atom": -0.208, "structure_is_by_analogy": true}, {"formula": "Pd3Te2", "space_group": "R32", "share_of_atoms": 0.195, "formation_energy_eV_per_atom": -0.398, "structure_is_from": "OQMD"}, {"formula": "PdAg", "space_group": "R-3m", "share_of_atoms": 0.182, "formation_energy_eV_per_atom": -0.076, "structure_is_from": "the Materials Project"}], "energy_above_that_mixture_meV_per_atom": 13}, "notes_on_the_results": {"notes": ["Through its 2 Te, Pd1 shares edges with 2 Pd, and corners with 12 Pd (Pd–Te–Pd 65 to 160°). Through their 3 Te, Pd2 and Pd3 each share edges with 4 Pd, and corners with 16 Pd (Pd–Te–Pd 58 to 160°). Through its 1 Te, Pd4 shares corners with 8 Pd (Pd–Te–Pd 66 to 131°). That count leaves out Ag.", "The relaxed crystal is itself among the listed phases, one from Alexandria.", "No lower state came from starting with parallel spins."]}, "run_times": {"relaxation_and_ground_state": ["The learned potential PET-MAD, first guess at the structure, which DFT may not use (11 atoms): 13 s on 4 vCPUs (AMD EPYC).", "r²SCAN single point, 2 runs (11 atoms): 17 s (48 k-points, spin-polarised) and 20 s (200 k-points, light settings) on 4 vCPUs.", "r²SCAN single point, 3 runs (11 atoms): from 8 s (200 k-points, spin-polarised, light settings) to 17 s (512 k-points) on 16 vCPUs (AMD EPYC), summing to 36 s.", "r²SCAN relaxation (11 atoms, 243 k-points, 6 steps): 18 s on 16 vCPUs (AMD EPYC).", "r²SCAN single point with band energies (11 atoms, 240 k-points, bands at 348 k-points): 27 s on 16 vCPUs (AMD EPYC).", "r²SCAN single point with density of states (11 atoms, 135 k-points, 1,080-point k-mesh for the density of states): 10 s on 16 vCPUs (AMD EPYC).", "r²SCAN+SOC single point with density of states (11 atoms, 135 k-points, 1,080-point k-mesh for the density of states): 63 s on 16 vCPUs (AMD EPYC).", "Together these used 44 vCPU-minutes."]}}